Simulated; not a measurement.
{"formula": "Sr3Ag2Sn4", "space_group": "C2/m", "property": "electric field gradients and quadrupole couplings", "method": {"name": "r²SCAN", "program": "dft", "known_error": "In our tests on 74 crystals, 83 quadrupole couplings of various elements lay typically 10% from the measured ones, and within 25% four times in five, though small ones can be far off."}, "notes": ["The gradients are for atoms at rest. Vzz is the tensor's principal value of largest size. A coupling is the size of eQVzz/h, for the isotope's tabulated quadrupole moment Q (Stone, IAEA, INDC(NDS)-0833, 2021). A site's number counts its element's sites in the structure's order.", "Spin–orbit coupling is left out, which can move the gradients at and beside Sn. In our tests it moved some heavy elements' by next to nothing, and Bi's in Bi₂Se₃ by over half."], "caution": "Some of these results are doubtful; see the notes after them.", "structure": {"cell": {"a": 12.468, "b": 4.741, "c": 9.479, "beta": 102.03}, "sites": [["Sr", "2a", 0, 0, 0], ["Sr", "4i", 0.3354, 0, 0.3359], ["Ag", "4i", 0.3912, 0, 0.716], ["Sn", "4i", 0.0574, 0, 0.3871], ["Sn", "4i", 0.2861, 0, 0.9382]], "relaxed_in": "r²SCAN", "starting_structure": "a calculated one from the Alexandria database"}, "values": {"sites": {"Sr1": {"Vzz_1e21_V_per_m2": 1.49, "asymmetry": 0.52, "Vzz_axis": "at 42° to its shortest bond (to Sn)", "isotope": "87Sr", "quadrupole_coupling_size_MHz": 11.0, "highest_NQR_line_MHz": 1.79}, "Sr2": {"Vzz_1e21_V_per_m2": -0.45, "asymmetry": 0.65, "Vzz_axis": "along its bonds to Ag and Sn", "isotope": "87Sr", "quadrupole_coupling_size_MHz": 3.28, "highest_NQR_line_MHz": 0.528}, "Ag": {"Vzz_1e21_V_per_m2": 10.4, "asymmetry": 0.01}, "Sn1": {"Vzz_1e21_V_per_m2": 7.07, "asymmetry": 0.76}, "Sn2": {"Vzz_1e21_V_per_m2": 12.2, "asymmetry": 0.56}}}, "ground_state": {"method": "r²SCAN", "program": "dft", "energy_above_hull_meV_per_atom": 25, "magnetic_order": "none"}, "notes_on_the_results": {"notes": ["At Ag, Sn1 and Sn2, a coarser mesh of k-points may change the gradient by up to a quarter, or by 0.04 × 10²¹ V/m² where it is small."]}, "run_times": {"this_property": ["r²SCAN single point with electric field gradients, 2 runs (9 atoms): 13 s (750 k-points) and 37 s (1,600 k-points) on 16 vCPUs (AMD EPYC)."]}}